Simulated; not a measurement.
{"formula": "Ru2TiSi", "space_group": "P4/mmm", "property": "plasma frequency and Fermi velocity", "method": {"name": "r²SCAN", "program": "The DFT code and BoltzTraP2 26.3.1", "known_error": "In our tests on 28 metals, its plasma frequencies missed the measured ones by 13% in the median and were mostly too high, most of all in the magnets Fe and FeSn, at 1.7 and 2.6 times the measured."}, "notes": ["BoltzTraP2 interpolated the bands from 855 irreducible k-points. The sums over the Fermi surface are at 300 K, without spin–orbit coupling. The plasma frequency is Drude's, unscreened. All electrons are taken to have one mean free path λ, which isn't calculated. Correlations that make electrons heavier are left out."], "values": {"plasma_frequency_eV": 1.48, "rms_fermi_velocity_1e5_m_per_s": 5.23, "resistivity_times_mean_free_path_1e-16_ohm_m2": 126, "lowest_plasma_frequency_eV": 1.42, "highest_plasma_frequency_eV": 1.5, "resistivity_times_mean_free_path_along_best_axis_1e-16_ohm_m2": 125, "resistivity_times_mean_free_path_along_worst_axis_1e-16_ohm_m2": 128}, "structure": {"cell": {"a": 4.179, "c": 3.032}, "sites": [["Ru", "2e", 0, 0.5, 0.5], ["Ti", "1a", 0, 0, 0], ["Si", "1c", 0.5, 0.5, 0]], "relaxed_in": "r²SCAN", "starting_structure": "a calculated one from the Open Quantum Materials Database"}, "ground_state": {"method": "r²SCAN", "program": "dft", "energy_above_hull_meV_per_atom": 79, "magnetic_order": "none"}, "notes_on_the_results": {"notes": ["The plasma frequency is 1.50 eV in the ab plane and 1.42 along c, with a root mean square of 1.48. On their own k-mesh, these sums have 0.040 states per eV and atom at the Fermi level.", "The resistivity times λ is 125 × 10⁻¹⁶ Ω m² in the ab plane and 128 along c, with a harmonic mean of 126.", "The remaining notes are on the crystal's structure and ground state.", "The crystal lies 79 meV per atom above another structure of this formula, one from the Materials Project in space group Fm-3m."]}, "run_times": {"this_property": ["r²SCAN single point with band energies, 5 runs (4 atoms, 784 k-points): from 6 s (bands at 140 k-points) to 12 s (bands at 855 k-points) on 4 vCPUs, summing to 41 s.", "BoltzTraP2, band interpolation and Boltzmann transport, 3 runs (4 atoms, 4 bands): from 5 s (140 irreducible k-points) to 9 s (855 irreducible k-points) on 4 vCPUs (AMD EPYC), summing to 19 s.", "Together these used 4.0 vCPU-minutes."]}}